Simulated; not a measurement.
{"formula": "Bi2SeS2", "space_group": "R-3m", "property": "Seebeck coefficient against doping and temperature", "of": {"carriers": "holes"}, "method": {"name": "Boltzmann equation at a constant relaxation time, on r²SCAN's bands with spin–orbit coupling and without rVV10", "program": "The DFT code and BoltzTraP2 26.3.1", "known_error": "In our tests on 18 doped crystals with gaps under 1 eV in r²SCAN, it missed 76 measured coefficients by 24 μV/K in the median, and nine in ten by under 100. Our checks add no k-points between the lines that a note describes, so a value can occasionally be off by several times what they show, above all where many bands cross near an edge, as in a supercell."}, "notes": ["The undoped values hang on the gap, and the coefficient above all on the assumption that electrons and holes have the same relaxation time. At 300 K they hold only for a perfect crystal, since a real one's defects can outnumber so few carriers.", "Each mass is that of one parabolic band with as many holes and the same conductivity or Seebeck coefficient. Those are of the holes alone, and count the undoped crystal's own among them.", "The values without an axis are for grains of all orientations side by side.", "While one sign of carrier conducts, the coefficient depends on how the relaxation time changes with energy, and not on its length. The second set of values has scattering in proportion to the density of states, which in doped crystals missed measurements by more, nearly always falling short, and sometimes had the wrong sign.", "Doping only moves the Fermi level in the static crystal's bands, which is crude at 10²¹ per cm³. Phonon drag and polarons are left out, and whether the crystal can be so doped or so heated isn't calculated.", "The remaining notes are on the crystal's structure and ground state.", "The ground state's two gaps alone don't show whether spin–orbit coupling has inverted the bands.", "Without spin–orbit coupling, the gap in r²SCAN+rVV10 of a compound of Pb, Bi or Po can be far wider than the real one, as it is in PbTe and Bi₂Te₃.", "With spin–orbit coupling a gap in r²SCAN+rVV10 is usually too narrow, unless the bands are inverted, so it needn't be nearer the real one than the gap without."], "caution": "Some of these results are doubtful; see the notes after them.", "values": {"net_doping_per_cm3": [1e+18, 1e+19, 1e+20, 1e+21], "seebeck_coefficient_microvolt_per_K": {"300 K": [576, 386, 229, 80], "600 K": [63, 488, 324, 149], "900 K": [-78, 104, 364, 196]}, "seebeck_coefficient_with_scattering_by_density_of_states_microvolt_per_K": {"300 K": [402, 213, 79, 50], "600 K": [-360, 98, 194, 81], "900 K": [-236, -255, 61, 117]}, "seebeck_coefficient_by_axis_microvolt_per_K": {"a": {"300 K": [566, 376, 221, 77], "600 K": [-19, 471, 316, 143], "900 K": [-134, 28, 351, 190]}, "c": {"300 K": [613, 423, 254, 89], "600 K": [529, 533, 343, 162], "900 K": [419, 485, 395, 208]}}, "conductivity_over_relaxation_time_1e18_per_ohm_m_s": {"300 K": [0.04, 0.39, 3.8, 33], "600 K": [0.11, 0.34, 3.3, 29], "900 K": [0.88, 0.8, 2.9, 26]}, "conductivity_over_relaxation_time_by_axis_1e18_per_ohm_m_s": {"a": {"300 K": [0.047, 0.46, 4.3, 35], "600 K": [0.14, 0.38, 3.6, 31], "900 K": [1.2, 0.99, 3.1, 27]}, "c": {"300 K": [0.025, 0.25, 2.7, 28], "600 K": [0.048, 0.27, 2.7, 26], "900 K": [0.27, 0.4, 2.5, 24]}}, "undoped_seebeck_coefficient_microvolt_per_K": {"300 K": -380, "600 K": -168, "900 K": -96}, "undoped_seebeck_coefficient_with_scattering_by_density_of_states_microvolt_per_K": {"300 K": -675, "600 K": -348, "900 K": -233}, "undoped_seebeck_coefficient_by_axis_microvolt_per_K": {"a": {"300 K": -439, "600 K": -224, "900 K": -148}, "c": {"300 K": 192, "600 K": 360, "900 K": 406}}, "undoped_conductivity_over_relaxation_time_1e18_per_ohm_m_s": {"300 K": 0.00068, "600 K": 0.13, "900 K": 0.9}, "undoped_conductivity_over_relaxation_time_by_axis_1e18_per_ohm_m_s": {"a": {"300 K": 0.00092, "600 K": 0.17, "900 K": 1.2}, "c": {"300 K": 0.00019, "600 K": 0.036, "900 K": 0.26}}, "undoped_carriers_of_each_sign_per_cm3": {"300 K": 3900000000000000.0, "600 K": 8.9e+17, "900 K": 7.7e+18}, "fermi_level_below_the_valence_band_top_eV": {"300 K": [-0.08, -0.02, 0.05, 0.16], "600 K": [-0.24, -0.14, -0.02, 0.14], "900 K": [-0.3, -0.26, -0.11, 0.1]}, "conductivity_mass_in_electron_masses": {"300 K": [0.71, 0.72, 0.75, 0.86], "600 K": [0.84, 0.84, 0.86, 0.96], "900 K": [0.98, 0.98, 0.99, 1.1]}, "seebeck_mass_in_electron_masses": {"300 K": [1.9, 2.0, 2.6, 2.8], "600 K": [2.8, 2.8, 2.9, 3.0], "900 K": [3.0, 3.0, 3.0, 3.1]}, "highest_power_factor_over_relaxation_time_1e10_W_per_m_K2_s": {"300 K": 28, "600 K": 65, "900 K": 100}, "doping_at_that_power_factor_per_cm3": {"300 K": 4e+20, "600 K": 1e+21, "900 K": 1e+21}, "seebeck_coefficient_at_that_power_factor_microvolt_per_K": {"300 K": 144, "600 K": 149, "900 K": 196}, "gap_of_these_bands_eV": 0.4}, "structure": {"cell": {"a": 4.065, "c": 28.455}, "sites": [["Bi", "6c", 0, 0, 0.4027], ["Se", "3a", 0, 0, 0], ["S", "6c", 0, 0, 0.2147]], "relaxed_in": "r²SCAN+rVV10", "starting_structure": "a calculated one from the Alexandria database"}, "ground_state": {"method": "r²SCAN+rVV10", "program": "dft", "energy_above_hull_meV_per_atom": 42, "magnetic_order": "none"}, "notes_on_the_results": {"notes": ["The undoped crystal's own electrons and holes change the coefficient by 10 μV/K or more up to 10¹⁹ per cm³ at 600 K and up to 10²⁰ at 900 K, and the second set's often at heavier doping and lower temperature too. Those values, of which some even have their sign reversed, hang on the gap, and on giving electrons and holes the same relaxation time. r²SCAN usually makes a gap too narrow. HSE06 gives these bands a gap of 0.62 eV.", "The bands have a gap of 0.40 eV, against a gap of 1.09 eV without spin–orbit coupling.", "Within 0.3 eV of their top, the valence bands have maxima at Γ (one valley), at a point near k = (0.27, 0, 0.94) (6 valleys, 0.07 eV lower) and at a point near k = (0.19, 0.41, 1) (6 valleys, 0.26 eV lower). Here k is in the reciprocal axes of the conventional cell. Valleys with a barrier of under 15 meV between them count as one. Where two bands cross, the interpolation can make the crossing look like a valley.", "The sums count the calculated bands' states within 1.2 eV of the band edges, with BoltzTraP2's limit on the Fermi function's argument (fd._FD_XMAX) set to 60. For the second set, our script finds the mean squared velocity at each energy in bins of 0.005 meV, on up to eight randomly shifted k-meshes.", "BoltzTraP2 interpolated the bands from 1,440 k-points that symmetry leaves distinct, and misses further points near the edges by about 1 meV. The crystal's lattice planes lie up to 9.5 Å apart, so each k-point near a band edge was put on a line of 16 across the zone, at right angles to those planes. As a check, the sums were repeated with lines of half as many, and with a Fourier series that is smoother from one line to the next, each time with other random shifts. That changes the given tables of Seebeck coefficients and conductivities by 1% or less, with a coefficient's size taken as at least 86 μV/K and at most 500.", "The highest power factor is sought among the dopings of 10¹⁷ to 10²¹ per cm³ that give the coefficient the carriers' own sign, and leave the Fermi level within 0.5 eV of the gap. At 600 and 900 K it is still rising at one of those limits."]}, "run_times": {"this_property": ["r²SCAN single point, 2 runs (5 atoms): 5 s (100 k-points) and 5 s (392 k-points) on 4 vCPUs.", "r²SCAN single point with band energies, 2 runs (5 atoms, 100 k-points): 4 s (bands at 15 k-points) and 5 s (bands at 59 k-points) on 4 vCPUs (AMD EPYC).", "r²SCAN+SOC single point with band energies, 3 runs (5 atoms, 100 k-points): from 9 s (bands at 48 k-points) to 12 s (bands at 155 k-points) on 16 vCPUs (AMD EPYC), summing to 30 s.", "r²SCAN+SOC single point with band energies, 5 runs (5 atoms, 100 k-points): from 47 s to 3.0 min (both of those: bands at 245 k-points) on 4 vCPUs (Intel Xeon), summing to 8.4 min.", "BoltzTraP2, band interpolation and Boltzmann transport, 3 runs (5 atoms, 4 bands): from 19 s (728 irreducible k-points) to 25 s (1,440 irreducible k-points) on 4 vCPUs (AMD EPYC), summing to 66 s.", "BoltzTraP2, band interpolation and search for valleys (5 atoms, 4 bands, 222 irreducible k-points): 5 s on 4 vCPUs (AMD EPYC).", "Together these used 48 vCPU-minutes."]}}